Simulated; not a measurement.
{"formula": "CsRe3O6F10", "space_group": "P-1", "property": "electric field gradients and quadrupole couplings", "method": {"name": "r²SCAN", "program": "dft", "known_error": "In our tests on 74 crystals, 83 quadrupole couplings of various elements lay typically 10% from the measured ones, and within 25% four times in five, though small ones can be far off."}, "notes": ["The gradients are for atoms at rest. Vzz is the tensor's principal value of largest size. A coupling is the size of eQVzz/h, for the isotope's tabulated quadrupole moment Q (Stone, IAEA, INDC(NDS)-0833, 2021). A site's number counts its element's sites in the structure's order. The gradients are calculated with harder PAW data than usual, which can change the gradients at elements other than Re by about a tenth.", "Spin–orbit coupling is left out, which can move the gradients at and beside Re. In our tests it moved some heavy elements' by next to nothing, and Bi's in Bi₂Se₃ by over half.", "The remaining notes are on the crystal's structure and ground state.", "The gap of a halide in r²SCAN is typically 25 to 35% too narrow, by our tests.", "With spin–orbit coupling a gap in r²SCAN is usually too narrow, so it needn't be nearer the real one than the gap without."], "caution": "The crystal's structure or ground state is in some doubt; see the notes after the results.", "structure": {"cell": {"a": 7.232, "b": 9.898, "c": 10.39, "alpha": 114.92, "beta": 90.87, "gamma": 93.17}, "sites": [["Cs", "2i", 0.1884, 0.2106, 0.1201], ["Re", "2i", 0.2389, 0.4777, 0.6703], ["Re", "2i", 0.2605, 0.7216, 0.1175], ["Re", "2i", 0.2821, 0.8699, 0.6384], ["O", "2i", 0.2255, 0.4113, 0.4924], ["O", "2i", 0.2664, 0.8322, 0.2919], ["O", "2i", 0.2955, 0.3294, 0.6969], ["O", "2i", 0.3133, 0.5544, 0.1108], ["O", "2i", 0.355, 0.0186, 0.6111], ["O", "2i", 0.3843, 0.7276, 0.5108], ["F", "2i", -0.006, 0.3265, 0.9093], ["F", "2i", 0.013, 0.5348, 0.3023], ["F", "2i", 0.0517, 0.8301, 0.5449], ["F", "2i", 0.1358, 0.9668, 0.8023], ["F", "2i", 0.1693, 0.6865, 0.6914], ["F", "2i", 0.1957, 0.8701, 0.0525], ["F", "2i", 0.239, 0.6017, 0.8871], ["F", "2i", 0.4582, 0.8912, 0.7804], ["F", "2i", 0.4739, 0.5722, 0.6994], ["F", "2i", 0.5023, 0.2284, 0.9226]], "relaxed_in": "r²SCAN", "starting_structure": "a measured one from the Crystallography Open Database"}, "values": {"sites": {"Cs": {"Vzz_1e21_V_per_m2": -2.5, "asymmetry": 0.5, "isotope": "133Cs", "quadrupole_coupling_size_MHz": 0.207, "highest_NQR_line_MHz": 0.043}, "Re1": {"Vzz_1e21_V_per_m2": -12.5, "asymmetry": 0.38, "Vzz_axis": "at 36° to its shortest bond (to O)", "isotope": "187Re", "quadrupole_coupling_size_MHz": 588, "highest_NQR_line_MHz": 172}, "Re2": {"Vzz_1e21_V_per_m2": -36.9, "asymmetry": 0.4, "Vzz_axis": "towards a neighbouring O", "isotope": "187Re", "quadrupole_coupling_size_MHz": 1733, "highest_NQR_line_MHz": 505}, "Re3": {"Vzz_1e21_V_per_m2": -36.6, "asymmetry": 0.5, "Vzz_axis": "towards a neighbouring O", "isotope": "187Re", "quadrupole_coupling_size_MHz": 1718, "highest_NQR_line_MHz": 493}, "O1": {"Vzz_1e21_V_per_m2": 6.69, "asymmetry": 0.06, "isotope": "17O", "quadrupole_coupling_size_MHz": 4.14, "highest_NQR_line_MHz": 1.24}, "O2": {"Vzz_1e21_V_per_m2": 6.51, "asymmetry": 0.41, "isotope": "17O", "quadrupole_coupling_size_MHz": 4.03, "highest_NQR_line_MHz": 1.17}, "O3": {"Vzz_1e21_V_per_m2": 6.92, "asymmetry": 0.1, "isotope": "17O", "quadrupole_coupling_size_MHz": 4.28, "highest_NQR_line_MHz": 1.28}, "O4": {"Vzz_1e21_V_per_m2": 7.44, "asymmetry": 0.57, "isotope": "17O", "quadrupole_coupling_size_MHz": 4.6, "highest_NQR_line_MHz": 1.31}, "O5": {"Vzz_1e21_V_per_m2": 6.42, "asymmetry": 0.45, "isotope": "17O", "quadrupole_coupling_size_MHz": 3.98, "highest_NQR_line_MHz": 1.15}, "O6": {"Vzz_1e21_V_per_m2": 7.61, "asymmetry": 0.59, "isotope": "17O", "quadrupole_coupling_size_MHz": 4.71, "highest_NQR_line_MHz": 1.33}, "F1": {"Vzz_1e21_V_per_m2": 12.3, "asymmetry": 0.2}, "F2": {"Vzz_1e21_V_per_m2": 12.4, "asymmetry": 0.11}, "F3": {"Vzz_1e21_V_per_m2": 12.1, "asymmetry": 0.19}, "F4": {"Vzz_1e21_V_per_m2": 9.53, "asymmetry": 0.09}, "F5": {"Vzz_1e21_V_per_m2": 11.5, "asymmetry": 0.3}, "F6": {"Vzz_1e21_V_per_m2": 9.32, "asymmetry": 0.17}, "F7": {"Vzz_1e21_V_per_m2": 14.0, "asymmetry": 0.19}, "F8": {"Vzz_1e21_V_per_m2": 12.5, "asymmetry": 0.22}, "F9": {"Vzz_1e21_V_per_m2": 12.6, "asymmetry": 0.06}, "F10": {"Vzz_1e21_V_per_m2": 12.4, "asymmetry": 0.23}}}, "ground_state": {"method": "r²SCAN", "program": "dft", "energy_above_hull_meV_per_atom": 0, "magnetic_order": "none"}, "notes_on_the_results": {"notes": ["By Löwdin's projections, Re1's d orbitals hold 4.36 electrons, and dxy + dx²−y² − (dxz + dyz)/2 − dz² is −0.16, with z along the axis of Vzz; Re2's d orbitals hold 4.36 electrons, and dxy + dx²−y² − (dxz + dyz)/2 − dz² is −0.10, with z along the axis of Vzz; Re3's d orbitals hold 4.36 electrons, and dxy + dx²−y² − (dxz + dyz)/2 − dz² is −0.09, with z along the axis of Vzz. These counts move charge from anions to cations, so they compare only between sites with like neighbours, and to about 0.03 electron. A positive imbalance makes Vzz more positive, but uneven p orbitals, which aren't counted, often outweigh it.", "The remaining notes are on the crystal's structure and ground state.", "The ground state's band edges weren't searched for again with spin–orbit coupling, so its gap with that may be too wide."]}, "run_times": {"this_property": ["r²SCAN single point with electric field gradients (40 atoms, 60 k-points, 800 eV cutoff): 1.8 min on 16 vCPUs (AMD EPYC).", "r²SCAN single point (40 atoms, 60 k-points): 45 s on 16 vCPUs (AMD EPYC).", "Together these used 41 vCPU-minutes."]}}